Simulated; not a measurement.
{"formula": "BiCrF6", "space_group": "R-3", "property": "lattice thermal conductivity", "of": {"temperature_K": 300}, "method": {"name": "harmonic phonons by finite displacements in r²SCAN+U", "program": "Our DFT code for the forces and phonopy 4.13 for the interpolation, with our own scripts for the force constants and sums", "known_error": "In our tests of r²SCAN, 11 of 136 crystals with a measured structure had an imaginary mode, and in 7 crystals whose lowest mode was at 20i to 73i cm⁻¹, VASP's lay within 9 cm⁻¹ of it."}, "notes": ["Wavevectors q are in the reciprocal axes of the conventional cell.", "The vibrations are calculated without spin–orbit coupling, which can shift them with such heavy atoms.", "The remaining notes are on the crystal's structure and ground state.", "In our tests on five chlorides and bromides, the gap in r²SCAN with a U was up to 1.5 eV too narrow. We have tested no fluoride, whose gap may be several eV too narrow.", "With spin–orbit coupling a gap in r²SCAN+U is usually too narrow, so it needn't be nearer the real one than the gap without.", "r²SCAN+U can choose the wrong magnetic order, or give one to a crystal that really has none."], "caution": "Some of these results are doubtful; see the notes after them.", "values": {"conductivity_W_per_m_K": null}, "structure": {"cell": {"a": 5.264, "c": 14.64}, "sites": [["Bi", "3a", 0, 0, 0], ["Cr", "3b", 0, 0, 0.5], ["F", "18f", 0.0037, 0.2966, 0.5764]], "relaxed_in": "r²SCAN+U (U = 1 eV on Cr)", "starting_structure": "a calculated one from the Alexandria database"}, "ground_state": {"method": "r²SCAN+U", "program": "our DFT code", "energy_above_hull_meV_per_atom": 43, "magnetic_order": "ferromagnetic", "kind_of_order_is_decided_in_this_method": false}, "notes_on_the_results": {"notes": ["No conductivity was calculated, since the Boltzmann equation needs every phonon to be real.", "There are imaginary modes at 2 of the 4 wavevectors that were calculated. The lowest calculated mode is 25i cm⁻¹ at q = (1/2, 0, 1/2). It has 64% of its kinetic energy on F and 36% on Bi. F moves furthest. So the crystal would probably distort at 0 K, unless zero-point motion prevents it. Heat can make such a structure stable, which harmonic phonons can't show.", "The remaining notes are on the crystal's structure and ground state.", "The magnetic order is undecided, since the lowest states are too close to rank with confidence.", "The gap depends on the order: in r²SCAN+U and on the same k-points, another state, with opposed spins and no net moment, has a gap that is 0.11 eV wider."]}, "run_times": {"this_property": ["Our DFT code, r²SCAN+U single point, 11 runs (8 atoms, 128 k-points, spin-polarised): 12 to 35 s each on 4 vCPUs (AMD EPYC), summing to 5.4 min.", "Our DFT code, r²SCAN+U single point, 32 runs (16 atoms, 64 k-points, spin-polarised): 12 to 19 s each on 16 vCPUs (AMD EPYC), summing to 7.7 min.", "Our DFT code, PBEsol+U single point, 2 runs (8 atoms, spin-polarised): 5 s (98 k-points) and 14 s (7×7×7 k-mesh) on 4 vCPUs (AMD EPYC).", "Our DFT code, PBEsol+U relaxation (8 atoms, 98 k-points, spin-polarised, 6 steps): 15 s on 4 vCPUs (AMD EPYC).", "Our DFT code, PBEsol+U single point with band energies, 3 runs (8 atoms, 7×7×7 k-mesh, spin-polarised): from 10 s (bands at 75 k-points) to 19 s (bands at 91 k-points) on 4 vCPUs (AMD EPYC), summing to 41 s.", "Our DFT code, PBEsol+U DFPT permittivity and Born charges with their ground state (8 atoms, 98 k-points, further k-points of its own for the field's response, spin-polarised): 16 s on 16 vCPUs (AMD EPYC).", "phonopy, phonon spectrum and thermal properties from given force constants (8 atoms): 5 s on 4 vCPUs (Intel Xeon).", "phonopy, phonon density of states from given force constants (8 atoms): 4 s on 4 vCPUs (AMD EPYC).", "Together these used 2.6 vCPU-hours."]}}